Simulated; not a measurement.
{"material": "Pm-3m HfIr₃(100) on Pnma CoB(210)", "family": "joints between two conductors", "design": {"substrate": "CoB", "film": "HfIr3", "fit": 1}, "method": "One abrupt interface between two stoichiometric slabs in vacuum, at 0 K, with the film strained to the substrate. Each crystal was relaxed beforehand in r²SCAN+rVV10 in VASP. The learned potential PET-MAD ranked its faces and endings, and with D3 chose the arrangement, and but for a ferromagnet set the film's thinning and inner displacements and each slab's far face, which DFT holds as they are. r²SCAN+rVV10 in our DFT code (PAW, 480 eV, dipole correction) relaxed up to 6 Å on each side of the interface, and the same atoms of each slab alone, for up to three pairs of endings. The values are those of the pair with the highest work of separation less what its two cuts cost in the potential.", "check_against_measurements": {"summary": "The works were compared with published values for 30 pairs. The 6 pairs of solid elements, whose values rest on estimated surface energies, were 0.27 J/m² off (root mean square), but the 24 of a metal on a carbide, nitride or boride, mostly measured as liquid drops and then raised by 28% (the median by which the solid metals' calculated surface energies exceed their liquids' measured surface tensions), were 1.3 J/m² too high on average, and their differences hardly beat predicting none (1.15 against 1.26 J/m²). The work functions of 41 faces, nearly all of elements, were 0.31 eV off, and 0.11 eV too low on average. Works between other compounds, and the distance, are unchecked. About a fifth of the library was added after this comparison: most of its magnets, ordered alloys and semimetals, every crystal of over 24 atoms, and those with Pr, Nd or a noble gas.", "properties": {"work of separation": {"bar": "missed, with an error in a change of 1.18 J/m², against a bar of 0.45 and 1.44 for predicting no change", "least_change_taken_as_resolved": "1.45 J/m²"}, "contact potential": {"bar": "missed, with an error in a change of 0.41 eV, against a bar of 0.30 and 0.82 for predicting no change", "least_change_taken_as_resolved": "0.45 eV"}}}, "known_limit": "Where a line on other endings gives only their values, their warnings weren't printed. Such an ending may have a field, charge in its bands, next to no gap or rearranged atoms, as about half of those in a test of junctions did.", "warnings": ["Nothing tests whether the two crystals would react, or whether this interface could be grown. Other faces, endings or oxygen contents can give very different values."], "substrate": {"formula": "CoB", "space_group": "Pnma", "lattice_lengths_A": [5.106, 3.041, 3.88], "face": "(210)", "cells_in_the_ending": 1, "outer_planes_before_relaxing": "Co₂B₂, Co₂B₂ at 0.6 Å, Co₂B₂ at 2.0 Å, Co₂B₂ at 2.6 Å", "bare_work_function_eV": 5.38}, "film": {"formula": "HfIr3", "space_group": "Pm-3m", "lattice_lengths_A": [3.926, 3.926, 3.926], "face": "(100)", "cells_in_the_ending": 1, "outer_planes_before_relaxing": "HfIr, Ir₂ at 2.0 Å", "bare_work_function_eV": 4.9}, "fit": "2 cells of HfIr₃(100) on 1 of CoB(210), with [010] along [001], in 30.8 Å² and 72 atoms; the film is strained by +1.1% and −1.2% in the plane and +0.1% along its normal", "values": {"work_of_separation_J_per_m2": 5.54, "shortest_distance_across_A": 2.04, "contact_potential_eV": -0.48}, "standard_errors": {}, "definitions": {"work_of_separation_J_per_m2": "The energy to part the interface into two relaxed slabs, with the film still strained.", "shortest_distance_across_A": "The shortest distance between an atom of the substrate and one of the film.", "contact_potential_eV": "The film's work function less the substrate's, on the bare faces that join."}, "search": ["the learned potential PET-MAD, with D3's dispersion, relaxed 32 placings of 2 pairs of endings, and has a work of separation of 5.47 J/m² for this one", "CoB ends, before relaxing and in one cell of its face, in Co₂B₂, Co₂B₂ at 0.6 Å, Co₂B₂ at 2.0 Å, Co₂B₂ at 2.6 Å", "HfIr₃ ends, before relaxing and in one cell of its face, in HfIr, Ir₂ at 2.0 Å"], "other_endings": ["in the same DFT with HfIr₃ ending in Ir₂, HfIr at 2.0 Å, which ranks 0.57 J/m² behind: contact potential −0.21 eV and work of separation 4.99 J/m²"], "bonding": "shortest distance across 2.04 Å (Ir–B, the film's atom first); contacts within 1.17 times their covalent radii and 0.7 Å of both atoms' shortest: Ir–B 6.5 per nm² at 2.04 Å, Hf–B 6.5 per nm² at 2.58 Å, Hf–Co 26.0 per nm² at 2.61–3.14 Å, Ir–Co 6.5 per nm² at 2.67 Å", "structure": {"cell_A": [[3.88, 0.0, 0.0], [0.0, 7.941, 0.0], [0.0, 0.0, 35.84]], "symbols": "B B Co Co Co Co B B B B Co Co Co Co B B B B Co Co Co Co B B B B Co Co Co Co B B B B Co Co Co Co B B B B Co Co Co Co B B Ir Ir Hf Ir Ir Ir Hf Ir Ir Ir Hf Ir Ir Ir Hf Ir Ir Ir Hf Ir Ir Ir Hf Ir", "substrate_atoms": 48, "positions_from_the_learned_potential_A": [[1.41, 2.43, 6.94], [0.52, 6.4, 6.94], [0.52, 4.35, 7.15], [1.42, 0.38, 7.16], [3.38, 1.99, 7.47], [2.44, 5.97, 7.47], [2.44, 3.85, 7.42], [3.38, 7.82, 7.42], [1.47, 4.73, 8.83], [0.47, 0.76, 8.83], [0.49, 6.63, 9.0], [1.45, 2.66, 8.99], [3.38, 4.25, 9.42], [2.44, 0.28, 9.42], [2.43, 6.13, 9.52], [3.39, 2.16, 9.52], [1.46, 7.05, 10.79], [0.48, 3.08, 10.79], [0.49, 0.97, 10.92], [1.45, 4.94, 10.92], [3.39, 6.57, 11.34], [2.43, 2.6, 11.34], [2.43, 0.48, 11.5], [3.39, 4.45, 11.5], [1.45, 1.43, 12.73], [0.49, 5.4, 12.73], [0.49, 3.28, 12.89], [1.45, 7.25, 12.89], [3.4, 0.93, 13.3], [2.42, 4.9, 13.3], [2.43, 2.8, 13.45], [3.39, 6.77, 13.45], [1.47, 3.72, 14.7], [0.47, 7.69, 14.7], [0.47, 5.58, 14.82], [1.47, 1.61, 14.82], [3.41, 3.24, 15.25], [2.41, 7.21, 15.25], [2.4, 5.11, 15.38], [3.42, 1.14, 15.38], [1.38, 6.05, 16.63], [0.57, 2.07, 16.63], [0.5, 7.93, 16.82], [1.44, 3.96, 16.82], [3.29, 5.6, 17.14], [2.53, 1.63, 17.14], [2.4, 7.43, 17.31], [3.43, 3.46, 17.31], [0.98, 3.97, 28.9], [2.92, 5.94, 28.9], [0.98, 5.95, 27.01], [2.91, 3.96, 27.05], [0.98, 3.96, 25.06], [2.91, 5.95, 25.06], [0.98, 5.95, 23.1], [2.91, 3.96, 23.09], [0.96, 3.96, 21.11], [2.93, 5.96, 21.11], [1.04, 5.95, 19.17], [2.91, 3.97, 19.22], [0.98, 7.94, 28.9], [2.92, 1.97, 28.9], [0.98, 1.98, 27.01], [2.91, 7.93, 27.05], [0.98, 7.93, 25.06], [2.91, 1.98, 25.06], [0.97, 1.98, 23.1], [2.92, 7.93, 23.09], [0.99, 7.93, 21.12], [2.9, 1.99, 21.11], [0.91, 1.98, 19.17], [2.93, 7.94, 19.22]], "relaxed_positions_A": [[1.41, 2.43, 6.94], [0.52, 6.4, 6.94], [0.52, 4.35, 7.15], [1.42, 0.38, 7.16], [3.38, 1.99, 7.47], [2.44, 5.97, 7.47], [2.44, 3.85, 7.42], [3.38, 7.82, 7.42], [1.47, 4.73, 8.83], [0.47, 0.76, 8.83], [0.49, 6.63, 9.0], [1.45, 2.66, 8.99], [3.38, 4.25, 9.42], [2.44, 0.28, 9.42], [2.43, 6.13, 9.52], [3.39, 2.16, 9.52], [1.46, 7.05, 10.79], [0.48, 3.08, 10.79], [0.49, 0.97, 10.92], [1.45, 4.94, 10.92], [3.39, 6.57, 11.34], [2.43, 2.6, 11.34], [2.43, 0.48, 11.5], [3.39, 4.45, 11.5], [1.45, 1.43, 12.73], [0.49, 5.4, 12.73], [0.49, 3.28, 12.89], [1.45, 7.25, 12.89], [3.39, 0.95, 13.3], [2.43, 4.92, 13.3], [2.43, 2.81, 13.45], [3.39, 6.78, 13.45], [1.46, 3.74, 14.7], [0.48, 7.71, 14.7], [0.48, 5.6, 14.83], [1.46, 1.63, 14.83], [3.4, 3.27, 15.26], [2.42, 7.24, 15.26], [2.4, 5.13, 15.4], [3.42, 1.16, 15.4], [1.37, 6.09, 16.64], [0.57, 2.12, 16.64], [0.48, 7.97, 16.85], [1.46, 4.0, 16.85], [3.29, 5.64, 17.17], [2.53, 1.67, 17.17], [2.37, 7.46, 17.32], [3.45, 3.48, 17.32], [0.97, 3.98, 28.91], [2.91, 5.95, 28.91], [0.97, 5.96, 27.02], [2.91, 3.97, 27.06], [0.97, 3.97, 25.08], [2.91, 5.96, 25.07], [0.98, 5.96, 23.12], [2.91, 3.97, 23.13], [0.96, 3.98, 21.12], [2.93, 5.97, 21.13], [1.04, 5.96, 19.2], [2.9, 3.98, 19.22], [0.97, 7.95, 28.91], [2.91, 1.98, 28.91], [0.97, 1.99, 27.02], [2.91, 7.95, 27.06], [0.97, 7.95, 25.08], [2.91, 1.99, 25.07], [0.97, 1.99, 23.12], [2.91, 7.94, 23.13], [0.99, 7.95, 21.12], [2.9, 2.0, 21.12], [0.91, 1.98, 19.2], [2.92, 7.95, 19.22]], "largest_force_eV_per_A": 0.011}, "run_times": ["structure search with the learned potential PET-MAD and D3 (72 atoms): 170 s on 16 vCPUs (AMD EPYC).", "r²SCAN+rVV10 relaxation of a slab in our DFT code, 5 runs (24 to 72 atoms): 36 to 220 s each on 16 vCPUs (AMD EPYC, Intel Xeon).", "r²SCAN+rVV10 single point of a slab in our DFT code, 5 runs (24 to 72 atoms): 21 to 154 s each on 16 vCPUs (AMD EPYC, Intel Xeon)."]}